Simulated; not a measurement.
{"formula": "K2Se", "space_group": "Fm-3m", "property": "relaxed structure and ground state", "method": {"name": "optB86b-vdW", "program": "VASP 6.6.1", "in_general": "The crystal is relaxed with density functional theory in VASP, a plane-wave PAW code, using optB86b-vdW, a nonlocal van der Waals functional, with spin. DFT starts from a learned potential's guess (PET-MAD or PET-OMat) where that lies near the starting structure, and from the starting structure too where the guess goes far. A few collinear magnetic orders are tried wherever a moment survives, and the relaxation keeps the starting symmetry unless such an order lowers it. All this is at 0 K, for perfectly ordered crystals, without zero-point energy, spin–orbit coupling or a Hubbard U. VASP gives the energies, forces and stresses, and our own optimiser moves the atoms and the cell, with the stress corrected for the finite cutoff."}, "structure": {"cell": {"a": 7.633}, "sites": [["K", "8c", 0.25, 0.25, 0.25], ["Se", "4a", 0, 0, 0]], "relaxed_in": "optB86b-vdW", "starting_structure": "a measured one from the Crystallography Open Database", "before_relaxation": {"space_group": "Fm-3m", "cell": {"a": 7.676}, "sites": [["K", "8c", 0.25, 0.25, 0.25], ["Se", "4a", 0, 0, 0]]}}, "values": {"volume_Å3_per_atom": 37.06, "density_g_per_cm3": 2.35, "formation_energy_eV_per_atom": -1.154, "band_gap_eV": 2.08, "least_direct_gap_eV": 2.24, "magnetic_order": "none"}, "measured": ["Measured at an unlisted temperature: a = 7.676 Å (Zintl et al., Zeitschrift für Elektrochemie und angewandte physikalische Chemie 40, 588, 1934; COD 1011376). Cells that old were often given in kX units, and so may be 0.2% too short. The relaxed volume is 1.7% smaller."], "notes_on_the_results": {"notes": ["Relaxed K₂Se: space group Fm-3m, 3 atoms in the primitive cell, 37.06 Å³ per atom, 2.35 g/cm³", "Neighbours: K has 4 Se at 3.31 Å [KSe₄ tetrahedron]. Se has 8 K at 3.31 Å [SeK₈ cube]. The shortest K–K distance is 3.82 Å.", "Formation energy: −1.154 eV per atom, from bcc K (space group Im-3m) and trigonal Se (space group P3_121).", "Magnetism: no moments survive from a start with parallel spins.", "Band gap (optB86b-vdW): 2.08 eV, indirect, from X to Γ. The least direct gap is 2.24 eV, at Γ."]}, "run_times": {"this_calculation": ["VASP, optB86b-vdW single point (3 atoms, 4×4×4 k-mesh, spin-polarised, light settings): 23 s on 16 vCPUs (AMD EPYC).", "The learned potential PET-OMat, finite-difference Hessian to precondition DFT's relaxation, 2 runs (3 atoms): 10 to 11 s each on 4 vCPUs (AMD EPYC).", "VASP, optB86b-vdW relaxation, 2 runs (3 atoms, 3 steps): 20 s (6×6×6 k-mesh) and 35 s (4×4×4 k-mesh) on 16 vCPUs (AMD EPYC).", "VASP, optB86b-vdW single point with band energies (3 atoms, 5×5×5 k-mesh, bands at 41 k-points): 29 s on 16 vCPUs (Intel Xeon).", "Together these used 30 vCPU-minutes."]}}